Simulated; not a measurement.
{"title": "Dissociative adsorption, on bare Ge(100), with buckled dimers (p(2×2)): Hf(NMe₂)₄ dissociates at its bond to NMe₂", "sort": "dissociative adsorption", "process": "Steps of this sort occur in chemical vapour and atomic layer deposition. These molecules and this surface are one of many combinations that were calculated for comparison, and need not be a working process.", "equation": "Hf(NMe₂)₄ → Hf(NMe₂)₃* + NMe₂*", "notation": "A star marks what is bound to the surface. NMe₂ is dimethylamido.", "surface": "bare Ge(100), with buckled dimers (p(2×2))", "molecules": ["Hf(NMe₂)₄, tetrakis(dimethylamido)hafnium (TDMAH)"], "series": [{"series": "on several surfaces: Hf(NMe₂)₄ dissociates at its bond to NMe₂", "what_changes": "the surface", "here": "bare Ge(100), with buckled dimers (p(2×2))"}, {"series": "on bare Ge(100), with buckled dimers (p(2×2)): M(NMe₂)₄ dissociates at its bond to NMe₂", "what_changes": "the central atom M", "here": "Hf"}, {"series": "on bare Ge(100), with buckled dimers (p(2×2)): HfL₄ dissociates at its bond to L", "what_changes": "the ligand L", "here": "NMe₂"}, {"series": "on bare Ge(100), with buckled dimers (p(2×2)): Hf(NMe₂)₄ loses one NMe₂ after another, the first as it arrives from the gas", "what_changes": "the number of ligands already lost", "here": 0}], "method": {"slab": "The slab was cut from the bulk crystal, with 7 atomic layers and an H-capped back. The lowest 2 layers and their H are held. The cell has r²SCAN+rVV10's own lattice constants. The p(2×2) buckling stands in for the real face's closely related c(4×2). For this record DFT relaxed all but the 32 held atoms of the slab's 72 (Ge₅₆H₁₆), in a periodic cell of 11.31 by 11.31 Å at 90° (1.28 nm²) that is 27.5 Å high.", "dft": "Plane-wave PAW DFT in our DFT code, with a cutoff of 510 eV (around which the plane waves fade out), a 2×2 mesh of k-points shifted from Γ by 0.5 and 0.5 of a step, Gaussian smearing of 0.01 eV and a dipole correction. Each gas is one molecule in a box, at the same cutoff. Structures were converged on r²SCAN+rVV10's own forces, to 0.03 eV/Å unless a doubt says otherwise, by our optimiser, in which a learned potential only chooses the next point. Each energy is then a single point with a search for lower electronic states, magnetic ones included. The values in HSE06-D3(BJ), rev-vdW-DF2 and RPBE are such single points on r²SCAN+rVV10's structures, and not those methods' own minima or saddles. RPBE has no dispersion term, so can put a state that dispersion binds, as it does a large adsorbed molecule, far too high.", "search": "Paths were searched with the potential PET-MAD (PET-MAD-S 1.6, learned from r²SCAN without spin), with D3(BJ) added. From 8 choices of reacting atoms it relaxed 220 poses with the bonds half made, tried to climb from 37 of them to saddles, and drove the bonds from 20 other starts, and found 19 paths, repeats included. The choices were of these sorts: with the molecule's Hf brought to a Ge atom bonded to three Ge, and its N to a Ge atom bonded to three Ge, across the bond between those; with the molecule's Hf brought to a Ge atom bonded to three Ge, and its N to a Ge atom bonded to three Ge. A second learned potential made 169 further searches for saddles and relaxed 200 poses of the adsorbed gas. The path that is given began as the second potential's proposal. 4 of the lowest paths were then tried in DFT. The record gives one that runs downhill from the gas if there is one, and otherwise the lowest, preferring those without side reactions. Each saddle has a negative curvature in DFT, and was followed down on both sides. A lower path, or another reaction altogether, may exist. Any barrier between the gas and the path's start wasn't searched for in DFT.", "zero_point_terms": "They are harmonic, from the vibrations of 19 atoms at and around the reacting bonds, with all the others held. Each is for r²SCAN+rVV10's own states, and needn't suit a method whose value is between others. None is given for a value whose free molecule isn't wholly among those atoms.", "warnings": "The optimiser's points go through the program's interface for dynamics, which can warn of a trajectory's energy whenever the search jumps to an unrelated structure. A real change of electronic state at a given structure shows against its single point, and is then listed as a doubt."}, "known_errors": ["This sort of step missed our check against measurements. Against 2 measured activation energies of water's and methanol's sticking on Si(001), with zero-point terms added, r²SCAN+rVV10 was off by 0.45 eV on average (123% of their mean size), and too low in each. On the same structures the error was 0.27 eV (74%) in HSE06-D3(BJ), 0.33 eV (92%) in rev-vdW-DF2, 0.15 eV (40%) in RPBE. An apparent activation energy of sticking is only a rough measure of the saddle's energy from the gas. No precursor was checked.", "In 97 random steps of this kind, searched with one potential, a second search with twice the tries found a path more than 0.1 eV lower, or one with no barrier, in 16, where barriers averaged 0.9 eV. Three slower ones hadn't ended, and neither search can find a mechanism that wasn't among its routes.", "On our structures, mostly of non-metals, VASP's single points repeated 133 of r²SCAN+rVV10's barriers to 0.008 eV on average (1% of their mean size), and 159 reaction energies to 0.012 eV (1%). A finer k-mesh moved such values by under 0.01 eV on average (under 1%), and by 0.17 eV at most.", "Energies are electronic ones, extrapolated to no smearing, with no zero-point, thermal or entropy terms and no spin–orbit coupling. They hold for this slab and coverage, and the slab's size wasn't varied for this case."], "reacting_bonds": {"site_and_mechanism": "with the molecule's Hf brought to a Ge atom bonded to three Ge, and its N to a Ge atom bonded to three Ge, across the bond between those", "bonds_to_form": ["Hf73–Ge50", "N75–Ge53"], "bonds_to_break": ["Hf73–N75"], "bonds_free_to_break_or_stay": ["Ge50–Ge53"]}, "outcome": "One saddle was found on the path.", "values": [{"quantity": "barrier", "definition": "The energy of the saddle less that of the path's start.", "eV": {"r²SCAN+rVV10": 0.45, "HSE06-D3(BJ)": 0.36, "rev-vdW-DF2": 0.46, "RPBE": 0.53}, "agreement": "The slab's 3 methods with dispersion span 0.10 eV, or 22% of r²SCAN+rVV10's value.", "zero_point_term_to_add_eV": {"r²SCAN+rVV10": -0.02}}, {"quantity": "saddle's energy from the gas", "definition": "The energy of the saddle less that of the reactants apart. It's negative where the saddle lies below the gas's level.", "eV": {"r²SCAN+rVV10": -2.5, "HSE06-D3(BJ)": -2.61, "rev-vdW-DF2": -1.79, "RPBE": 0.51}, "agreement": "The slab's 3 methods with dispersion agree on the sign, and span 0.82 eV, or 33% of r²SCAN+rVV10's value. RPBE, without dispersion, has the opposite sign to r²SCAN+rVV10."}, {"quantity": "reverse barrier", "definition": "The energy of the saddle less that of the path's end.", "eV": {"r²SCAN+rVV10": 0.14, "HSE06-D3(BJ)": 0.21, "rev-vdW-DF2": 0.14, "RPBE": 0.15}, "agreement": "The slab's 3 methods with dispersion span 0.07 eV, or 50% of r²SCAN+rVV10's value.", "zero_point_term_to_add_eV": {"r²SCAN+rVV10": 0.01}}, {"quantity": "adsorption energy", "definition": "The energy of the path's start less that of the reactants apart. It's negative where the gas binds. In that state Ge53–N75 formed already, though none of the step's bonds has parted. Only places near the reacting sites were searched.", "eV": {"r²SCAN+rVV10": -2.95, "HSE06-D3(BJ)": -2.97, "rev-vdW-DF2": -2.25, "RPBE": -0.02}, "agreement": "The slab's 3 methods with dispersion agree on the sign, and span 0.72 eV, or 24% of r²SCAN+rVV10's value."}, {"quantity": "reaction energy", "definition": "The energy of the path's end less that of the reactants apart. It's negative where the step releases energy. The product is the minimum in which this path ends, and may not be the lowest.", "eV": {"r²SCAN+rVV10": -2.65, "HSE06-D3(BJ)": -2.83, "rev-vdW-DF2": -1.93, "RPBE": 0.37}, "agreement": "The slab's 3 methods with dispersion agree on the sign, and span 0.90 eV, or 34% of r²SCAN+rVV10's value. RPBE, without dispersion, has the opposite sign to r²SCAN+rVV10."}], "notes": ["A separate search over sites and conformers found no product of this equation alone that lies more than 0.05 eV below this path's.", "No rate is given, since the barrier or the vibrations that were calculated don't support one."], "states": {"about": "All of these are r²SCAN+rVV10's, unless a key names another method. An atom's number is its place in the cell, and a bonded neighbour is any atom within about 1.3 times the sum of the covalent radii, which at a saddle can be a mere contact. Energies count from the surface before the step, with any arriving gas far away. An imaginary wavenumber is from DFT's curvature along a direction that the optimiser's model gave, so its size is a lower limit. Bader's charges are left out where their basins were doubtful, and on a slab with covalent bonds between like atoms, where their signs can mislead. Löwdin's are on another scale, and are too positive by the electrons that their orbitals miss, as their mean shows. A slab's gap and edges are those of the whole thin slab at its k-points, surface states and underside included, so they aren't the material's own. Those points omit Γ, so they can overstate even the slab's gap, and serve only to compare states. Where a molecule has no bound empty level, its LUMO is a state of its box. The dipole is the whole cell's, and is positive where its positive end is on top.", "in_order": [{"state": "the surface before the step", "is": "a minimum", "lengths_Å": {"Ge50–Ge53": 2.53}, "bonded_neighbours_Å": {"Ge50": "Ge47 2.53, Ge42 2.53, Ge53 2.53", "Ge53": "Ge46 2.44, Ge45 2.44, Ge50 2.53"}, "loewdin_charges_e": {"Ge50": -0.09, "Ge53": 0.2, "mean of all atoms": 0.03}, "gap_eV": {"r²SCAN+rVV10": 0.42, "HSE06-D3(BJ)": 0.76}, "band_edges_from_the_vacuum_eV": {"r²SCAN+rVV10": {"highest_filled": -5.0, "lowest_empty": -4.58}, "HSE06-D3(BJ)": {"highest_filled": -5.1, "lowest_empty": -4.34}}, "dipole_e_Å": -0.15}, {"state": "the arriving gas", "is": "a molecule of HfC₈H₂₄N₄", "lengths_Å": {"Hf73–N75": 2.03}, "bonded_neighbours_Å": {"Hf73": "N102 2.03, N75 2.03, N84 2.03, N93 2.04", "N75": "C76 1.44, C74 1.45, Hf73 2.03"}, "loewdin_charges_e": {"Hf73": 1.31, "N75": -0.43, "mean of all atoms": 0.04}, "homo_lumo_gap_eV": {"r²SCAN+rVV10": 4.44, "HSE06-D3(BJ)": 4.79}}, {"state": "the path's start", "is": "a minimum", "energy_eV": -2.95, "lengths_Å": {"Hf73–Ge50": 3.07, "N75–Ge53": 2.01, "Hf73–N75": 2.32, "Ge50–Ge53": 2.52}, "bonded_neighbours_Å": {"Ge50": "Ge47 2.47, Ge42 2.49, Ge53 2.52, Hf73 3.07", "Ge53": "N75 2.01, Ge46 2.44, Ge45 2.49, Ge50 2.52", "Hf73": "N93 2.04, N102 2.04, N84 2.31, N75 2.32, Ge50 3.07, Ge54 3.12", "N75": "C74 1.48, C76 1.48, Ge53 2.01, Hf73 2.32"}, "loewdin_charges_e": {"Ge50": -0.31, "Ge53": 0.25, "Hf73": 1.29, "N75": -0.37, "mean of all atoms": 0.03}, "gap_eV": {"r²SCAN+rVV10": 0.6, "HSE06-D3(BJ)": 0.95}, "dipole_e_Å": 0.71, "other_bonds_since_the_reactants": "Ge54–Hf73 and Ge55–N84 formed"}, {"state": "the saddle", "is": "a saddle", "energy_eV": -2.5, "lengths_Å": {"Hf73–Ge50": 2.71, "N75–Ge53": 1.92, "Hf73–N75": 3.16, "Ge50–Ge53": 2.49}, "angles_deg": {"N75–Hf73–Ge50": 67, "Ge53–Ge50–Hf73": 93, "Hf73–N75–Ge53": 92, "Ge50–Ge53–N75": 95}, "imaginary_wavenumber_per_cm": 28, "bonded_neighbours_Å": {"Ge50": "Ge42 2.43, Ge53 2.49, Ge47 2.49, Hf73 2.71", "Ge53": "N75 1.92, Ge46 2.45, Ge45 2.48, Ge50 2.49", "Hf73": "N93 2.01, N102 2.01, N84 2.24, Ge50 2.71", "N75": "C76 1.46, C74 1.46, Ge53 1.92"}, "loewdin_charges_e": {"Ge50": -0.28, "Ge53": 0.32, "Hf73": 1.25, "N75": -0.4, "mean of all atoms": 0.03}, "gap_eV": {"r²SCAN+rVV10": 0.61, "HSE06-D3(BJ)": 0.96}, "dipole_e_Å": 0.74, "other_bonds_since_the_reactants": "Ge55–N84 formed"}, {"state": "the path's end", "is": "a minimum", "energy_eV": -2.65, "lengths_Å": {"Hf73–Ge50": 2.69, "N75–Ge53": 1.88, "Hf73–N75": 4.3, "Ge50–Ge53": 2.51}, "bonded_neighbours_Å": {"Ge50": "Ge42 2.46, Ge53 2.51, Ge47 2.53, Hf73 2.69", "Ge53": "N75 1.88, Ge46 2.46, Ge45 2.48, Ge50 2.51", "Hf73": "N93 1.99, N102 1.99, N84 2.23, Ge50 2.69, Ge47 3.20", "N75": "C74 1.45, C76 1.45, Ge53 1.88"}, "loewdin_charges_e": {"Ge50": -0.27, "Ge53": 0.36, "Hf73": 1.22, "N75": -0.4, "mean of all atoms": 0.03}, "gap_eV": {"r²SCAN+rVV10": 0.6, "HSE06-D3(BJ)": 0.96}, "dipole_e_Å": 0.77, "other_bonds_since_the_reactants": "Ge47–Hf73 and Ge55–N84 formed"}]}, "structures": {"about": "Positions in Å of the reacting groups and the atoms that hold them, with the vacuum along +z. The slab is periodic in its plane, so two bonded atoms may be printed a cell apart. The minima and saddles are r²SCAN+rVV10's.", "the path's start": "Ge42 7.24 7.11 14.09; Ge45 9.75 4.24 14.11; Ge46 12.69 7.21 13.88; Ge47 9.94 9.76 13.88; Ge50 9.05 8.12 15.48; Ge53 10.75 6.30 15.06; Ge54 13.58 8.85 15.50; Ge55 11.88 10.66 15.06; Hf73 11.27 8.50 17.57; C74 12.62 5.58 17.15; N75 11.32 6.26 16.99; C76 10.31 5.50 17.76; H77 12.90 5.54 18.21; H78 12.58 4.56 16.76; H79 13.40 6.13 16.61; H80 10.31 4.45 17.47; H81 9.32 5.90 17.58; H82 10.53 5.57 18.83; C83 10.00 11.44 17.12; N84 11.29 10.74 16.99; C85 12.31 11.48 17.76; H86 10.07 12.45 16.70; H87 9.22 10.90 16.59; H88 9.72 11.52 18.17; H89 13.30 11.06 17.60; H90 12.07 11.45 18.83; H91 12.34 12.53 17.44; C92 8.43 8.34 18.98; N93 9.82 8.76 18.98; C94 10.06 9.57 20.17; H95 8.19 7.73 18.12; H96 7.76 9.22 18.96; H97 8.20 7.78 19.90; H98 11.10 9.90 20.22; H99 9.41 10.45 20.18; H100 9.84 9.00 21.08; C101 12.37 7.49 20.25; N102 12.66 8.23 19.04; C103 14.07 8.59 19.05; H104 11.32 7.20 20.30; H105 12.98 6.57 20.31; H106 12.61 8.08 21.15; H107 14.34 9.16 18.17; H108 14.31 9.17 19.95; H109 14.70 7.69 19.06", "the saddle": "Ge42 7.13 7.02 13.96; Ge45 9.76 4.24 14.12; Ge46 12.72 7.24 14.00; Ge47 9.95 9.76 13.97; Ge50 8.92 7.93 15.33; Ge53 10.78 6.27 15.13; Ge54 13.72 8.82 15.65; Ge55 11.98 10.63 15.14; Hf73 10.15 9.24 17.36; C74 12.50 5.65 17.28; N75 11.21 6.29 17.00; C76 10.18 5.65 17.83; H77 12.74 5.72 18.34; H78 12.49 4.58 17.02; H79 13.29 6.13 16.71; H80 10.13 4.56 17.65; H81 9.20 6.07 17.62; H82 10.40 5.80 18.89; C83 10.49 12.34 16.85; N84 11.31 11.12 16.98; C85 12.41 11.39 17.93; H86 11.10 13.17 16.46; H87 9.66 12.17 16.16; H88 10.08 12.64 17.81; H89 13.10 10.54 17.96; H90 12.01 11.57 18.93; H91 12.97 12.28 17.62; C92 7.19 10.33 17.25; N93 8.48 10.20 17.92; C94 8.47 11.00 19.13; H95 7.17 9.78 16.31; H96 6.98 11.39 17.04; H97 6.38 9.95 17.88; H98 9.44 10.98 19.64; H99 8.23 12.05 18.90; H100 7.71 10.64 19.84; C101 9.78 8.32 20.36; N102 10.61 8.61 19.21; C103 12.01 8.31 19.47; H104 8.73 8.48 20.12; H105 9.90 7.28 20.67; H106 10.04 8.95 21.22; H107 12.61 8.39 18.56; H108 12.44 8.99 20.22; H109 12.13 7.28 19.84", "the path's end": "Ge42 7.17 7.05 14.00; Ge45 9.75 4.24 14.09; Ge46 12.73 7.23 14.05; Ge47 9.95 9.76 14.00; Ge50 9.00 7.88 15.41; Ge53 10.82 6.18 15.20; Ge54 13.74 8.85 15.69; Ge55 11.99 10.67 15.14; Hf73 9.60 9.83 17.17; C74 12.56 5.17 17.17; N75 11.32 5.88 16.99; C76 10.27 5.35 17.84; H77 12.90 5.26 18.21; H78 12.49 4.09 16.95; H79 13.35 5.58 16.53; H80 10.04 4.29 17.64; H81 9.35 5.93 17.72; H82 10.58 5.42 18.89; C83 10.56 12.61 16.66; N84 11.23 11.32 16.90; C85 12.26 11.49 17.94; H86 11.27 13.36 16.32; H87 9.79 12.50 15.89; H88 10.08 12.98 17.58; H89 12.85 10.58 18.04; H90 11.79 11.72 18.90; H91 12.93 12.31 17.67; C92 6.56 10.43 17.29; N93 7.91 10.73 17.72; C94 7.95 11.75 18.76; H95 6.56 9.70 16.47; H96 6.06 11.34 16.93; H97 5.96 10.02 18.11; H98 8.95 11.84 19.18; H99 7.65 12.73 18.37; H100 7.27 11.48 19.59; C101 9.39 8.84 20.13; N102 10.14 8.98 18.90; C103 11.48 8.42 19.01; H104 8.39 9.26 20.03; H105 9.30 7.78 20.41; H106 9.90 9.35 20.96; H107 12.00 8.43 18.05; H108 12.08 8.97 19.74; H109 11.44 7.37 19.32"}, "run_times": ["search for the step's paths with the learned potential PET-MAD and D3(BJ) (109 atoms): 6,801 s on 16 vCPUs (AMD EPYC).", "first guesses at the step's saddles with the learned potential PET-MAD and D3(BJ) (109 atoms): 737 s on 16 vCPUs (AMD EPYC).", "searches for saddles and their ends with a learned potential, and not DFT, 3 runs (109 atoms): 15 to 321 s each on one shared H100.", "turning groups about their bonds, with no energies: 3 s on 4 vCPUs (AMD EPYC).", "relaxations with a learned potential, and not DFT, 2 runs (109 atoms): 30 to 65 s each on one shared H100.", "checks of the proposed structures with the learned potential PET-MAD and D3(BJ), 2 runs (109 atoms): 23 to 193 s each on 8 vCPUs (AMD EPYC).", "r²SCAN+rVV10 relaxation in our DFT code, with the learned potential PET-MAD choosing the steps, 9 runs (72 to 109 atoms): 51 to 606 s each on 16 vCPUs (AMD EPYC).", "r²SCAN+rVV10 single point in our DFT code, with a search for lower electronic states, 12 runs (72 to 109 atoms): 140 to 538 s each on 16 vCPUs (AMD EPYC, Intel Xeon).", "r²SCAN+rVV10 relaxation of a molecule in our DFT code, with the learned potential PET-MAD choosing the steps (37 atoms): 147 s on 16 vCPUs (AMD EPYC).", "r²SCAN+rVV10 single point of a molecule in our DFT code, with a search for lower electronic states (37 atoms): 45 s on 16 vCPUs (AMD EPYC).", "r²SCAN+rVV10 search for saddles and their ends in our DFT code, with the learned potential PET-MAD choosing the steps (109 atoms): 2,684 s on 16 vCPUs (AMD EPYC).", "search for the lowest product with the learned potential PET-MAD and D3(BJ) (109 atoms): 604 s on 16 vCPUs (AMD EPYC).", "rev-vdW-DF2 single point of a molecule in our DFT code, with a search for lower electronic states (37 atoms): 27 s on 16 vCPUs (AMD EPYC).", "RPBE single point of a molecule in our DFT code, with a search for lower electronic states (37 atoms): 30 s on 16 vCPUs (Intel Xeon).", "HSE06-D3(BJ) single point of a molecule in our DFT code, with a search for lower electronic states (37 atoms): 12 s on one H200.", "rev-vdW-DF2 single point in our DFT code, with a search for lower electronic states (72 atoms): 82 s on 16 vCPUs (AMD EPYC).", "RPBE single point in our DFT code, with a search for lower electronic states (72 atoms): 85 s on 16 vCPUs (AMD EPYC).", "HSE06-D3(BJ) single point in our DFT code, with a search for lower electronic states (72 atoms): 24 s on one H200.", "rev-vdW-DF2 single points on 3 structures in our DFT code, with a search for lower electronic states (109 atoms): 707 s on 16 vCPUs (AMD EPYC).", "RPBE single points on 3 structures in our DFT code, with a search for lower electronic states (109 atoms): 620 s on 16 vCPUs (AMD EPYC).", "HSE06-D3(BJ) single points on 3 structures in our DFT code, with a search for lower electronic states (109 atoms): 63 s on one H200.", "r²SCAN+rVV10 force constants by finite differences in our DFT code, 5 runs (37 to 109 atoms): 338 to 2,999 s each on 16 vCPUs (AMD EPYC)."]}